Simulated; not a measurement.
{"formula": "Y8C3NSe4", "space_group": "R-3m", "property": "Bader charges", "method": {"name": "r²SCAN, with Bader's analysis of the density", "program": "our DFT code", "known_error": "In our tests on over 100 crystals, our DFT code's and VASP's mean charges of an element differed by 0.01 e in the median, and by about 0.3 e at most, in perchlorates, where our DFT code's match a calculation with all the electrons."}, "notes": ["A Bader charge is not an oxidation state: in a salt it's usually smaller, and in an alloy it also counts how the atoms share the space.", "Our own script averages the atoms' charges, and gives any maximum of the density on a bond between two like atoms of a non-metal or metalloid to those atoms.", "Electrons between the atoms, as in an electride, count as an atom's unless the density has a maximum there."], "values": {"mean_charges_e": {"Y": 1.84, "C": -2.32, "N": -2.01, "Se": -1.44}, "mean_basin_volumes_Å3": {"Y": 14.6, "C": 21.3, "N": 18.9, "Se": 29.4}}, "structure": {"cell": {"a": 7.491, "c": 19.578}, "sites": [["Y", "6c", 0, 0, 0.2352], ["Y", "18h", 0.166, 0.834, 0.0992], ["C", "9d", 0.5, 0, 0.5], ["N", "3b", 0, 0, 0.5], ["Se", "3a", 0, 0, 0], ["Se", "9e", 0.5, 0, 0]], "relaxed_in": "r²SCAN", "starting_structure": "a calculated one from the Alexandria database"}, "ground_state": {"method": "r²SCAN", "program": "our DFT code", "energy_above_hull_meV_per_atom": 4, "magnetic_order": "none"}, "run_times": {"this_property": ["Our DFT code, r²SCAN single point with Bader charges (16 atoms, 9×9×9 k-mesh): 21 s on 16 vCPUs (AMD EPYC)."]}}